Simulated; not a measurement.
{"material": "amorphous Al₀.₉Si₀.₁O₀.₃₄N₀.₈ on GaN", "family": "amorphous insulators on GaN and silicon carbide", "design": {"channel": "GaN", "host": "Al", "guest": "Si", "share": 0.1, "nitrogen": 0.7}, "what": "one periodic stack of amorphous Al₀.₉Si₀.₁O₀.₃₄N₀.₈ and GaN(0001), with two interfaces", "formula": "Al63Ga120H18N181O26Si7", "method": "Quenched from the melt with the learned potential PET-MAD, and partly relaxed in r²SCAN with the channel's inner planes held. The barriers use this stack's line-up, HSE06 edges for the channel, and dielectric-dependent PBE0 edges for the vibrating glass. The channel is two mirrored halves, whose backs are capped with hydrogen and face each other across a gap.", "check_against_measurements": {"summary": "Barriers for holes were compared with 18 photoemission values from three groups, mostly of simple oxides on GaN. A change of insulator within one group's values was 0.63 eV off, against 1.03 eV for predicting no change, but among the metal oxides alone it was hardly better than predicting no change. Barriers for electrons failed the same check (1.6 eV off, no better than no change), and oxynitrides, the interface's own dipole and the other properties are unchecked.", "properties": {"barrier for holes": {"bar": "missed, with an error in a change of 0.63 eV, where 0.5 was allowed and predicting no change gives 1.03", "least_change_taken_as_resolved": "0.65 eV"}}, "failed": {"barrier for electrons": "an error in a change of 1.63 eV, against a bar of 0.50 and 1.60 for predicting no change"}}, "known_limit": "Against 12 measured cases on GaN and SiC, ten of this method's conduction edges were within about 0.8 eV, as often high as low. MgO's was about 3 eV too low, and that of an oxide of Al and Ti 1.5 eV too high. So a change in the barrier for electrons between insulators was no better than predicting none.", "caveats": ["By our own rule, a cell is partly crystallised if its cations' strongest Bragg peak is over half a perfect crystal's. Glassy ones have 0.15 to 0.4 of it, and some lie between.", "The hybrid's gaps of these glasses can miss those of real films by about 2 eV either way. Silica's is 9.9 eV against a measured 8.9 (Afanas'ev and Stesmans, 2000), and MgO's barriers on GaN are 2.3 eV for holes and 0.1 for electrons, against a measured 1.2 and 2.8 (Supardan and colleagues, 2019)."], "quench_ps": 13.8, "partly_crystallised": false, "strongest_bragg_peak_of_the_cations": 0.18, "barriers_ev": {"electrons": 1.175, "holes": 0.187}, "r2scan_gap_at_one_k_point_ev": 1.305, "largest_force_left_ev_angstrom": 0.031, "structure_from_learned_potential": {"lattice_angstrom": [[9.567, 5.524, 0.0], [-9.567, 5.524, 0.0], [0.0, 0.0, 48.241]], "sites_fractional": [["Ga", 0.9992, 0.4964, 0.5807], ["Ga", 0.1687, 0.8319, 0.5805], ["Ga", 0.0043, 0.9989, 0.5819], ["Ga", 0.1654, 0.3275, 0.5824], ["Ga", 0.3333, 0.6636, 0.5797], ["Ga", 0.3326, 0.1625, 0.5821], ["Ga", 0.4998, 0.4991, 0.5837], ["Ga", 0.671, 0.8283, 0.5837], ["Ga", 0.4985, 0.9987, 0.5795], ["Ga", 0.6687, 0.3321, 0.5842], ["Ga", 0.8357, 0.6623, 0.5813], ["Ga", 0.8324, 0.1619, 0.5812], ["N", 0.167, 0.6637, 0.5678], ["N", 0.3332, 0.9964, 0.5668], ["N", 0.1679, 0.1637, 0.5673], ["N", 0.3346, 0.4971, 0.5688], ["N", 0.5041, 0.8317, 0.5693], ["N", 0.5019, 0.3335, 0.5703], ["N", 0.6678, 0.6625, 0.5689], ["N", 0.8334, 0.9947, 0.5685], ["N", 0.666, 0.1653, 0.5683], ["N", 0.8328, 0.4962, 0.5679], ["N", 0.0006, 0.8295, 0.5681], ["N", 0.9984, 0.3303, 0.5678], ["Ga", 0.1663, 0.6663, 0.5274], ["Ga", 0.333, 0.0001, 0.5271], ["Ga", 0.1667, 0.1662, 0.5277], ["Ga", 0.3335, 0.4985, 0.5281], ["Ga", 0.5015, 0.8335, 0.528], ["Ga", 0.5006, 0.3336, 0.5289], ["Ga", 0.6666, 0.6661, 0.5283], ["Ga", 0.8335, 0.9991, 0.5281], ["Ga", 0.6672, 0.1676, 0.5279], ["Ga", 0.8328, 0.4991, 0.5278], ["Ga", 0.9999, 0.8332, 0.5277], ["Ga", 0.0001, 0.3329, 0.5278], ["N", 0.0, 0.5, 0.5145], ["N", 0.1667, 0.8333, 0.5145], ["N", 0.0, 0.0, 0.5145], ["N", 0.1667, 0.3333, 0.5145], ["N", 0.3333, 0.6667, 0.5145], ["N", 0.3333, 0.1667, 0.5145], ["N", 0.5, 0.5, 0.5145], ["N", 0.6667, 0.8333, 0.5145], ["N", 0.5, 0.0, 0.5145], ["N", 0.6667, 0.3333, 0.5145], ["N", 0.8333, 0.6667, 0.5145], ["N", 0.8333, 0.1667, 0.5145], ["Ga", 0.0, 0.5, 0.4739], ["Ga", 0.1667, 0.8333, 0.4739], ["Ga", 0.0, 0.0, 0.4739], ["Ga", 0.1667, 0.3333, 0.4739], ["Ga", 0.3333, 0.6667, 0.4739], ["Ga", 0.3333, 0.1667, 0.4739], ["Ga", 0.5, 0.5, 0.4739], ["Ga", 0.6667, 0.8333, 0.4739], ["Ga", 0.5, 0.0, 0.4739], ["Ga", 0.6667, 0.3333, 0.4739], ["Ga", 0.8333, 0.6667, 0.4739], ["Ga", 0.8333, 0.1667, 0.4739], ["N", 0.1667, 0.6667, 0.4607], ["N", 0.3333, 1.0, 0.4607], ["N", 0.1667, 0.1667, 0.4607], ["N", 0.3333, 0.5, 0.4607], ["N", 0.5, 0.8333, 0.4607], ["N", 0.5, 0.3333, 0.4607], ["N", 0.6667, 0.6667, 0.4607], ["N", 0.8333, 1.0, 0.4607], ["N", 0.6667, 0.1667, 0.4607], ["N", 0.8333, 0.5, 0.4607], ["N", 0.0, 0.8333, 0.4607], ["N", 1.0, 0.3333, 0.4607], ["Ga", 0.1667, 0.6667, 0.4201], ["Ga", 0.3333, 1.0, 0.4201], ["Ga", 0.1667, 0.1667, 0.4201], ["Ga", 0.3333, 0.5, 0.4201], ["Ga", 0.5, 0.8333, 0.4201], ["Ga", 0.5, 0.3333, 0.4201], ["Ga", 0.6667, 0.6667, 0.4201], ["Ga", 0.8333, 1.0, 0.4201], ["Ga", 0.6667, 0.1667, 0.4201], ["Ga", 0.8333, 0.5, 0.4201], ["Ga", 0.0, 0.8333, 0.4201], ["Ga", 1.0, 0.3333, 0.4201], ["N", 0.0, 0.5, 0.4068], ["N", 0.1667, 0.8333, 0.4068], ["N", 0.0, 0.0, 0.4068], ["N", 0.1667, 0.3333, 0.4068], ["N", 0.3333, 0.6667, 0.4068], ["N", 0.3333, 0.1667, 0.4068], ["N", 0.5, 0.5, 0.4068], ["N", 0.6667, 0.8333, 0.4068], ["N", 0.5, 0.0, 0.4068], ["N", 0.6667, 0.3333, 0.4068], ["N", 0.8333, 0.6667, 0.4068], ["N", 0.8333, 0.1667, 0.4068], ["Ga", 0.0, 0.5, 0.3663], ["Ga", 0.1667, 0.8333, 0.3663], ["Ga", 0.0, 0.0, 0.3663], ["Ga", 0.1667, 0.3333, 0.3663], ["Ga", 0.3333, 0.6667, 0.3663], ["Ga", 0.3333, 0.1667, 0.3663], ["Ga", 0.5, 0.5, 0.3663], ["Ga", 0.6667, 0.8333, 0.3663], ["Ga", 0.5, 0.0, 0.3663], ["Ga", 0.6667, 0.3333, 0.3663], ["Ga", 0.8333, 0.6667, 0.3663], ["Ga", 0.8333, 0.1667, 0.3663], ["N", 0.1667, 0.6667, 0.353], ["N", 0.3333, 1.0, 0.353], ["N", 0.1667, 0.1667, 0.353], ["N", 0.3333, 0.5, 0.353], ["N", 0.5, 0.8333, 0.353], ["N", 0.5, 0.3333, 0.353], ["N", 0.6667, 0.6667, 0.353], ["N", 0.8333, 1.0, 0.353], ["N", 0.6667, 0.1667, 0.353], ["N", 0.8333, 0.5, 0.353], ["N", 0.0, 0.8333, 0.353], ["N", 1.0, 0.3333, 0.353], ["H", 0.3333, 1.0, 0.3319], ["H", 0.1667, 0.1667, 0.3319], ["H", 0.3333, 0.5, 0.3319], ["H", 0.5, 0.8333, 0.3319], ["H", 0.6667, 0.6667, 0.3319], ["H", 0.6667, 0.1667, 0.3319], ["H", 0.8333, 0.5, 0.3319], ["H", 0.0, 0.8333, 0.3319], ["H", 1.0, 0.3333, 0.3319], ["Ga", 0.0067, 0.5026, 0.9992], ["Ga", 0.187, 0.8412, 0.9986], ["Ga", 0.003, 0.9953, 0.9982], ["Ga", 0.1676, 0.3284, 0.001], ["Ga", 0.3424, 0.6648, 0.998], ["Ga", 0.3373, 0.1716, 0.9969], ["Ga", 0.5032, 0.4976, 0.0041], ["Ga", 0.6693, 0.8321, 0.0042], ["Ga", 0.5077, 0.0078, 0.9979], ["Ga", 0.6721, 0.3325, 0.0018], ["Ga", 0.85, 0.6702, 0.9996], ["Ga", 0.839, 0.1657, 0.0023], ["N", 0.1759, 0.6676, 0.0122], ["N", 0.3441, 0.0091, 0.0129], ["N", 0.1679, 0.163, 0.0132], ["N", 0.3326, 0.4972, 0.0142], ["N", 0.5048, 0.8379, 0.013], ["N", 0.5052, 0.3314, 0.0139], ["N", 0.6759, 0.6675, 0.0129], ["N", 0.836, 0.9977, 0.0143], ["N", 0.6728, 0.1664, 0.0137], ["N", 0.8392, 0.5002, 0.0138], ["N", 0.0147, 0.8373, 0.013], ["N", 0.0044, 0.3357, 0.013], ["Ga", 0.168, 0.6672, 0.053], ["Ga", 0.3345, 0.0015, 0.0531], ["Ga", 0.1672, 0.1655, 0.0534], ["Ga", 0.332, 0.5, 0.0543], ["Ga", 0.4994, 0.8343, 0.0538], ["Ga", 0.4997, 0.3311, 0.0542], ["Ga", 0.6687, 0.6667, 0.0544], ["Ga", 0.8348, 0.0003, 0.0546], ["Ga", 0.6665, 0.1656, 0.0541], ["Ga", 0.8344, 0.5002, 0.054], ["Ga", 0.0028, 0.8347, 0.0533], ["Ga", 0.0012, 0.3347, 0.0539], ["N", 0.0, 0.5, 0.0671], ["N", 0.1667, 0.8333, 0.0671], ["N", 0.0, 0.0, 0.0671], ["N", 0.1667, 0.3333, 0.0671], ["N", 0.3333, 0.6667, 0.0671], ["N", 0.3333, 0.1667, 0.0671], ["N", 0.5, 0.5, 0.0671], ["N", 0.6667, 0.8333, 0.0671], ["N", 0.5, 0.0, 0.0671], ["N", 0.6667, 0.3333, 0.0671], ["N", 0.8333, 0.6667, 0.0671], ["N", 0.8333, 0.1667, 0.0671], ["Ga", 0.0, 0.5, 0.1077], ["Ga", 0.1667, 0.8333, 0.1077], ["Ga", 0.0, 0.0, 0.1077], ["Ga", 0.1667, 0.3333, 0.1077], ["Ga", 0.3333, 0.6667, 0.1077], ["Ga", 0.3333, 0.1667, 0.1077], ["Ga", 0.5, 0.5, 0.1077], ["Ga", 0.6667, 0.8333, 0.1077], ["Ga", 0.5, 0.0, 0.1077], ["Ga", 0.6667, 0.3333, 0.1077], ["Ga", 0.8333, 0.6667, 0.1077], ["Ga", 0.8333, 0.1667, 0.1077], ["N", 0.1667, 0.6667, 0.1209], ["N", 0.3333, 1.0, 0.1209], ["N", 0.1667, 0.1667, 0.1209], ["N", 0.3333, 0.5, 0.1209], ["N", 0.5, 0.8333, 0.1209], ["N", 0.5, 0.3333, 0.1209], ["N", 0.6667, 0.6667, 0.1209], ["N", 0.8333, 1.0, 0.1209], ["N", 0.6667, 0.1667, 0.1209], ["N", 0.8333, 0.5, 0.1209], ["N", 0.0, 0.8333, 0.1209], ["N", 1.0, 0.3333, 0.1209], ["Ga", 0.1667, 0.6667, 0.1615], ["Ga", 0.3333, 1.0, 0.1615], ["Ga", 0.1667, 0.1667, 0.1615], ["Ga", 0.3333, 0.5, 0.1615], ["Ga", 0.5, 0.8333, 0.1615], ["Ga", 0.5, 0.3333, 0.1615], ["Ga", 0.6667, 0.6667, 0.1615], ["Ga", 0.8333, 1.0, 0.1615], ["Ga", 0.6667, 0.1667, 0.1615], ["Ga", 0.8333, 0.5, 0.1615], ["Ga", 0.0, 0.8333, 0.1615], ["Ga", 1.0, 0.3333, 0.1615], ["N", 0.0, 0.5, 0.1748], ["N", 0.1667, 0.8333, 0.1748], ["N", 0.0, 0.0, 0.1748], ["N", 0.1667, 0.3333, 0.1748], ["N", 0.3333, 0.6667, 0.1748], ["N", 0.3333, 0.1667, 0.1748], ["N", 0.5, 0.5, 0.1748], ["N", 0.6667, 0.8333, 0.1748], ["N", 0.5, 0.0, 0.1748], ["N", 0.6667, 0.3333, 0.1748], ["N", 0.8333, 0.6667, 0.1748], ["N", 0.8333, 0.1667, 0.1748], ["Ga", 0.0, 0.5, 0.2154], ["Ga", 0.1667, 0.8333, 0.2154], ["Ga", 0.0, 0.0, 0.2154], ["Ga", 0.1667, 0.3333, 0.2154], ["Ga", 0.3333, 0.6667, 0.2154], ["Ga", 0.3333, 0.1667, 0.2154], ["Ga", 0.5, 0.5, 0.2154], ["Ga", 0.6667, 0.8333, 0.2154], ["Ga", 0.5, 0.0, 0.2154], ["Ga", 0.6667, 0.3333, 0.2154], ["Ga", 0.8333, 0.6667, 0.2154], ["Ga", 0.8333, 0.1667, 0.2154], ["N", 0.1667, 0.6667, 0.2286], ["N", 0.3333, 1.0, 0.2286], ["N", 0.1667, 0.1667, 0.2286], ["N", 0.3333, 0.5, 0.2286], ["N", 0.5, 0.8333, 0.2286], ["N", 0.5, 0.3333, 0.2286], ["N", 0.6667, 0.6667, 0.2286], ["N", 0.8333, 1.0, 0.2286], ["N", 0.6667, 0.1667, 0.2286], ["N", 0.8333, 0.5, 0.2286], ["N", 0.0, 0.8333, 0.2286], ["N", 1.0, 0.3333, 0.2286], ["H", 0.3333, 1.0, 0.2498], ["H", 0.1667, 0.1667, 0.2498], ["H", 0.3333, 0.5, 0.2498], ["H", 0.5, 0.8333, 0.2498], ["H", 0.6667, 0.6667, 0.2498], ["H", 0.6667, 0.1667, 0.2498], ["H", 0.8333, 0.5, 0.2498], ["H", 0.0, 0.8333, 0.2498], ["H", 1.0, 0.3333, 0.2498], ["N", 0.8581, 0.3096, 0.7695], ["N", 0.6771, 0.3822, 0.7237], ["Al", 0.17, 0.1647, 0.6338], ["N", 0.5179, 0.0277, 0.9574], ["N", 0.4755, 0.2441, 0.8301], ["Al", 0.8547, 0.1412, 0.8963], ["Al", 0.8185, 0.3279, 0.7331], ["Al", 0.4036, 0.8398, 0.9466], ["Al", 0.5663, 0.398, 0.8536], ["N", 0.096, 0.6521, 0.7756], ["Al", 0.3773, 0.5123, 0.8832], ["Al", 0.7453, 0.5724, 0.8041], ["Al", 0.5997, 0.9394, 0.7868], ["Al", 0.5984, 0.6859, 0.7], ["Al", 0.0099, 0.8297, 0.634], ["N", 0.8485, 0.5051, 0.6704], ["N", 0.2159, 0.5055, 0.868], ["Al", 0.8507, 0.477, 0.8475], ["N", 0.6863, 0.1149, 0.8103], ["N", 0.3325, 0.9764, 0.6669], ["Al", 0.2959, 0.6971, 0.7817], ["N", 0.9943, 0.4768, 0.7207], ["Al", 0.6956, 0.2653, 0.7894], ["N", 0.9522, 0.9845, 0.9605], ["Al", 0.0003, 0.4919, 0.6825], ["O", 0.1431, 0.2839, 0.9614], ["Al", 0.8699, 0.6773, 0.6892], ["Al", 0.2847, 0.871, 0.8359], ["N", 0.7569, 0.2192, 0.9113], ["O", 0.9983, 0.523, 0.9602], ["Al", 0.0737, 0.8103, 0.7879], ["O", 0.4073, 0.8219, 0.7086], ["N", 0.1189, 0.9804, 0.7675], ["N", 0.1437, 0.3054, 0.6203], ["Al", 0.465, 0.3068, 0.7937], ["N", 0.5432, 0.5918, 0.7335], ["Al", 0.5299, 0.6271, 0.7748], ["Al", 0.56, 0.8791, 0.881], ["Al", 0.0656, 0.7023, 0.9481], ["Si", 0.3552, 0.9158, 0.888], ["N", 0.731, 0.9584, 0.8936], ["Al", 0.1346, 0.0685, 0.8031], ["N", 0.8821, 0.6808, 0.7299], ["Al", 0.887, 0.1912, 0.7964], ["Al", 0.3125, 0.6495, 0.6921], ["O", 0.2475, 0.4872, 0.7111], ["Al", 0.645, 0.7313, 0.8374], ["Al", 0.0395, 0.6441, 0.7378], ["Al", 0.6622, 0.1527, 0.6335], ["O", 0.6527, 0.7311, 0.948], ["Al", 0.3432, 0.038, 0.9443], ["O", 0.5164, 0.5466, 0.6229], ["Al", 0.996, 0.3199, 0.631], ["N", 0.928, 0.6562, 0.8617], ["Al", 0.3392, 0.4459, 0.7382], ["N", 0.0139, 0.8364, 0.6732], ["N", 0.9957, 0.983, 0.6217], ["O", 0.3085, 0.7368, 0.8185], ["O", 0.058, 0.6753, 0.9111], ["N", 0.8163, 0.4533, 0.8102], ["N", 0.0487, 0.3688, 0.8118], ["O", 0.1397, 0.1167, 0.846], ["Al", 0.1751, 0.6635, 0.6337], ["O", 0.6885, 0.878, 0.7079], ["N", 0.8842, 0.6763, 0.9607], ["N", 0.6002, 0.5023, 0.7798], ["N", 0.2424, 0.7691, 0.869], ["N", 0.9979, 0.0119, 0.7214], ["O", 0.996, 0.1693, 0.917], ["O", 0.4627, 0.0791, 0.7204], ["Al", 0.5832, 0.159, 0.8419], ["Al", 0.5615, 0.8929, 0.6869], ["O", 0.8516, 0.1676, 0.9626], ["Al", 0.9611, 0.797, 0.8373], ["Al", 0.665, 0.4267, 0.686], ["N", 0.1678, 0.6529, 0.6723], ["O", 0.4868, 0.0253, 0.6191], ["Al", 0.1578, 0.143, 0.7441], ["N", 0.148, 0.9014, 0.8215], ["Al", 0.8358, 0.9898, 0.6327], ["N", 0.8457, 0.6483, 0.6224], ["O", 0.5018, 0.2722, 0.6782], ["O", 0.9426, 0.1861, 0.8622], ["N", 0.1719, 0.8259, 0.7238], ["Al", 0.8393, 0.804, 0.9448], ["N", 0.3948, 0.6849, 0.9603], ["Al", 0.3104, 0.2457, 0.8396], ["N", 0.6406, 0.0825, 0.6716], ["Al", 0.8347, 0.1606, 0.6809], ["N", 0.1783, 0.8305, 0.6212], ["N", 0.8803, 0.7865, 0.9087], ["N", 0.6758, 0.8152, 0.625], ["O", 0.7066, 0.3275, 0.9633], ["N", 0.4296, 0.8689, 0.7682], ["Al", 0.8224, 0.8887, 0.7918], ["N", 0.793, 0.4942, 0.9112], ["N", 0.3361, 0.5496, 0.7756], ["N", 0.3441, 0.2639, 0.728], ["O", 0.7653, 0.9759, 0.7643], ["Al", 0.8217, 0.4914, 0.9485], ["N", 0.3367, 0.1852, 0.9577], ["O", 0.3219, 0.0107, 0.9078], ["N", 0.1426, 0.2986, 0.7529], ["O", 0.6521, 0.5684, 0.8367], ["O", 0.404, 0.3873, 0.8641], ["Al", 0.0311, 0.8742, 0.7349], ["N", 0.5034, 0.7049, 0.8631], ["Al", 0.3662, 0.9062, 0.736], ["N", 0.3068, 0.1296, 0.62], ["O", 0.877, 0.0321, 0.6687], ["N", 0.6846, 0.6118, 0.6776], ["Al", 0.0204, 0.0135, 0.6832], ["Si", 0.9031, 0.6571, 0.8969], ["N", 0.3995, 0.4924, 0.9197], ["Al", 0.6847, 0.5418, 0.7428], ["Al", 0.8292, 0.014, 0.7295], ["Al", 0.69, 0.6509, 0.6382], ["Al", 0.1057, 0.5976, 0.8824], ["Al", 0.0495, 0.3659, 0.852], ["Al", 0.1983, 0.3715, 0.7889], ["Al", 0.182, 0.831, 0.6846], ["Si", 0.7882, 0.3587, 0.8931], ["Al", 0.9594, 0.0603, 0.8429], ["Al", 0.8168, 0.8652, 0.8863], ["N", 0.7038, 0.3363, 0.6236], ["N", 0.1775, 0.1646, 0.6715], ["Al", 0.4832, 0.6867, 0.6354], ["Al", 0.3272, 0.3378, 0.9458], ["O", 0.3316, 0.6732, 0.6195], ["N", 0.2337, 0.8479, 0.9584], ["N", 0.8221, 0.1481, 0.6212], ["N", 0.5322, 0.2195, 0.773], ["Si", 0.4859, 0.6117, 0.9463], ["Si", 0.9871, 0.1453, 0.9497], ["Al", 0.6971, 0.173, 0.9467], ["O", 0.4334, 0.8511, 0.9087], ["N", 0.8864, 0.7555, 0.7989], ["Si", 0.845, 0.4915, 0.6338], ["N", 0.0038, 0.4999, 0.6217], ["Si", 0.3257, 0.9973, 0.6323], ["Al", 0.33, 0.672, 0.8505], ["N", 0.6832, 0.3318, 0.8642], ["N", 0.2782, 0.2649, 0.8013], ["N", 0.8434, 0.867, 0.8491], ["N", 0.9541, 0.0659, 0.8048], ["Al", 0.3315, 0.2367, 0.6903], ["Al", 0.4998, 0.2382, 0.7378], ["Al", 0.4903, 0.1019, 0.6841], ["N", 0.628, 0.7846, 0.8008], ["Al", 0.0608, 0.3518, 0.7265], ["N", 0.4799, 0.706, 0.673], ["O", 0.4647, 0.4788, 0.9669], ["N", 0.8682, 0.1934, 0.7178], ["Al", 0.9739, 0.4693, 0.7916], ["N", 0.4712, 0.987, 0.8598], ["N", 0.9478, 0.4281, 0.8727], ["O", 0.9648, 0.3274, 0.6674]]}, "structure_after_r2scan": {"lattice_angstrom": [[9.567, 5.524, 0.0], [-9.567, 5.524, 0.0], [0.0, 0.0, 48.241]], "sites_fractional": [["Ga", 0.9957, 0.4983, 0.5808], ["Ga", 0.1651, 0.8336, 0.5805], ["Ga", 0.0006, 0.0006, 0.5819], ["Ga", 0.1618, 0.3296, 0.5827], ["Ga", 0.3294, 0.6649, 0.5797], ["Ga", 0.3289, 0.1643, 0.5822], ["Ga", 0.4966, 0.5012, 0.5836], ["Ga", 0.6675, 0.8299, 0.5837], ["Ga", 0.4948, 1.0, 0.5795], ["Ga", 0.6656, 0.3339, 0.5839], ["Ga", 0.8321, 0.6638, 0.5813], ["Ga", 0.8286, 0.1637, 0.5811], ["N", 0.1637, 0.6652, 0.5679], ["N", 0.3301, 0.998, 0.5669], ["N", 0.1646, 0.1658, 0.5674], ["N", 0.3315, 0.4988, 0.5689], ["N", 0.5007, 0.8331, 0.5694], ["N", 0.499, 0.3354, 0.5703], ["N", 0.6648, 0.6644, 0.5689], ["N", 0.8301, 0.9966, 0.5686], ["N", 0.6624, 0.1666, 0.5683], ["N", 0.83, 0.4981, 0.5679], ["N", 0.9974, 0.8313, 0.5681], ["N", 0.9952, 0.3323, 0.5679], ["Ga", 0.1659, 0.6664, 0.5274], ["Ga", 0.3327, 0.0002, 0.5272], ["Ga", 0.1664, 0.1666, 0.5278], ["Ga", 0.3331, 0.4987, 0.5281], ["Ga", 0.5012, 0.8337, 0.528], ["Ga", 0.5002, 0.3339, 0.5289], ["Ga", 0.6663, 0.6663, 0.5283], ["Ga", 0.833, 0.9994, 0.5281], ["Ga", 0.6667, 0.1677, 0.5279], ["Ga", 0.8326, 0.4995, 0.5278], ["Ga", 0.9995, 0.8334, 0.5278], ["Ga", 0.9998, 0.3331, 0.5278], ["N", 0.0, 0.5, 0.5145], ["N", 0.1667, 0.8333, 0.5145], ["N", 0.0, 0.0, 0.5145], ["N", 0.1667, 0.3333, 0.5145], ["N", 0.3333, 0.6667, 0.5145], ["N", 0.3333, 0.1667, 0.5145], ["N", 0.5, 0.5, 0.5145], ["N", 0.6667, 0.8333, 0.5145], ["N", 0.5, 0.0, 0.5145], ["N", 0.6667, 0.3333, 0.5145], ["N", 0.8333, 0.6667, 0.5145], ["N", 0.8333, 0.1667, 0.5145], ["Ga", 0.0, 0.5, 0.4739], ["Ga", 0.1667, 0.8333, 0.4739], ["Ga", 0.0, 0.0, 0.4739], ["Ga", 0.1667, 0.3333, 0.4739], ["Ga", 0.3333, 0.6667, 0.4739], ["Ga", 0.3333, 0.1667, 0.4739], ["Ga", 0.5, 0.5, 0.4739], ["Ga", 0.6667, 0.8333, 0.4739], ["Ga", 0.5, 0.0, 0.4739], ["Ga", 0.6667, 0.3333, 0.4739], ["Ga", 0.8333, 0.6667, 0.4739], ["Ga", 0.8333, 0.1667, 0.4739], ["N", 0.1667, 0.6667, 0.4607], ["N", 0.3333, 1.0, 0.4607], ["N", 0.1667, 0.1667, 0.4607], ["N", 0.3333, 0.5, 0.4607], ["N", 0.5, 0.8333, 0.4607], ["N", 0.5, 0.3333, 0.4607], ["N", 0.6667, 0.6667, 0.4607], ["N", 0.8333, 1.0, 0.4607], ["N", 0.6667, 0.1667, 0.4607], ["N", 0.8333, 0.5, 0.4607], ["N", 0.0, 0.8333, 0.4607], ["N", 1.0, 0.3333, 0.4607], ["Ga", 0.1667, 0.6667, 0.4201], ["Ga", 0.3333, 1.0, 0.4201], ["Ga", 0.1667, 0.1667, 0.4201], ["Ga", 0.3333, 0.5, 0.4201], ["Ga", 0.5, 0.8333, 0.4201], ["Ga", 0.5, 0.3333, 0.4201], ["Ga", 0.6667, 0.6667, 0.4201], ["Ga", 0.8333, 1.0, 0.4201], ["Ga", 0.6667, 0.1667, 0.4201], ["Ga", 0.8333, 0.5, 0.4201], ["Ga", 0.0, 0.8333, 0.4201], ["Ga", 1.0, 0.3333, 0.4201], ["N", 0.0, 0.5, 0.4068], ["N", 0.1667, 0.8333, 0.4068], ["N", 0.0, 0.0, 0.4068], ["N", 0.1667, 0.3333, 0.4068], ["N", 0.3333, 0.6667, 0.4068], ["N", 0.3333, 0.1667, 0.4068], ["N", 0.5, 0.5, 0.4068], ["N", 0.6667, 0.8333, 0.4068], ["N", 0.5, 0.0, 0.4068], ["N", 0.6667, 0.3333, 0.4068], ["N", 0.8333, 0.6667, 0.4068], ["N", 0.8333, 0.1667, 0.4068], ["Ga", 0.0, 0.5, 0.3663], ["Ga", 0.1667, 0.8333, 0.3663], ["Ga", 0.0, 0.0, 0.3663], ["Ga", 0.1667, 0.3333, 0.3663], ["Ga", 0.3333, 0.6667, 0.3663], ["Ga", 0.3333, 0.1667, 0.3663], ["Ga", 0.5, 0.5, 0.3663], ["Ga", 0.6667, 0.8333, 0.3663], ["Ga", 0.5, 0.0, 0.3663], ["Ga", 0.6667, 0.3333, 0.3663], ["Ga", 0.8333, 0.6667, 0.3663], ["Ga", 0.8333, 0.1667, 0.3663], ["N", 0.1667, 0.6667, 0.353], ["N", 0.3333, 1.0, 0.353], ["N", 0.1667, 0.1667, 0.353], ["N", 0.3333, 0.5, 0.353], ["N", 0.5, 0.8333, 0.353], ["N", 0.5, 0.3333, 0.353], ["N", 0.6667, 0.6667, 0.353], ["N", 0.8333, 1.0, 0.353], ["N", 0.6667, 0.1667, 0.353], ["N", 0.8333, 0.5, 0.353], ["N", 0.0, 0.8333, 0.353], ["N", 1.0, 0.3333, 0.353], ["H", 0.3333, 1.0, 0.3319], ["H", 0.1667, 0.1667, 0.3319], ["H", 0.3333, 0.5, 0.3319], ["H", 0.5, 0.8333, 0.3319], ["H", 0.6667, 0.6667, 0.3319], ["H", 0.6667, 0.1667, 0.3319], ["H", 0.8333, 0.5, 0.3319], ["H", 0.0, 0.8333, 0.3319], ["H", 1.0, 0.3333, 0.3319], ["Ga", 0.0028, 0.5034, 0.9989], ["Ga", 0.1825, 0.8425, 0.9987], ["Ga", 0.9997, 0.9972, 0.9984], ["Ga", 0.1643, 0.3295, 0.0007], ["Ga", 0.3377, 0.6663, 0.9985], ["Ga", 0.3343, 0.1734, 0.997], ["Ga", 0.5004, 0.4986, 0.0044], ["Ga", 0.6651, 0.828, 0.9997], ["Ga", 0.5038, 0.0073, 0.9978], ["Ga", 0.6695, 0.3332, 0.002], ["Ga", 0.8452, 0.6705, 1.0], ["Ga", 0.8347, 0.1643, 0.002], ["N", 0.1715, 0.6684, 0.0123], ["N", 0.3409, 0.0098, 0.0129], ["N", 0.1653, 0.1648, 0.0132], ["N", 0.3293, 0.498, 0.0142], ["N", 0.5041, 0.8378, 0.0124], ["N", 0.5027, 0.3325, 0.0139], ["N", 0.6726, 0.6674, 0.0132], ["N", 0.8303, 0.9952, 0.0136], ["N", 0.6697, 0.1666, 0.0137], ["N", 0.8368, 0.5007, 0.0139], ["N", 0.011, 0.8382, 0.013], ["N", 0.0009, 0.3359, 0.0127], ["Ga", 0.1675, 0.6673, 0.053], ["Ga", 0.3342, 0.0016, 0.0531], ["Ga", 0.1667, 0.1657, 0.0534], ["Ga", 0.3313, 0.5, 0.0543], ["Ga", 0.5008, 0.8346, 0.0532], ["Ga", 0.4994, 0.3315, 0.0542], ["Ga", 0.6686, 0.6679, 0.0541], ["Ga", 0.8329, 0.9987, 0.0539], ["Ga", 0.6661, 0.1655, 0.054], ["Ga", 0.8342, 0.5005, 0.054], ["Ga", 0.0025, 0.835, 0.0533], ["Ga", 0.0006, 0.3346, 0.0537], ["N", 0.0, 0.5, 0.0671], ["N", 0.1667, 0.8333, 0.0671], ["N", 0.0, 0.0, 0.0671], ["N", 0.1667, 0.3333, 0.0671], ["N", 0.3333, 0.6667, 0.0671], ["N", 0.3333, 0.1667, 0.0671], ["N", 0.5, 0.5, 0.0671], ["N", 0.6667, 0.8333, 0.0671], ["N", 0.5, 0.0, 0.0671], ["N", 0.6667, 0.3333, 0.0671], ["N", 0.8333, 0.6667, 0.0671], ["N", 0.8333, 0.1667, 0.0671], ["Ga", 0.0, 0.5, 0.1077], ["Ga", 0.1667, 0.8333, 0.1077], ["Ga", 0.0, 0.0, 0.1077], ["Ga", 0.1667, 0.3333, 0.1077], ["Ga", 0.3333, 0.6667, 0.1077], ["Ga", 0.3333, 0.1667, 0.1077], ["Ga", 0.5, 0.5, 0.1077], ["Ga", 0.6667, 0.8333, 0.1077], ["Ga", 0.5, 0.0, 0.1077], ["Ga", 0.6667, 0.3333, 0.1077], ["Ga", 0.8333, 0.6667, 0.1077], ["Ga", 0.8333, 0.1667, 0.1077], ["N", 0.1667, 0.6667, 0.1209], ["N", 0.3333, 1.0, 0.1209], ["N", 0.1667, 0.1667, 0.1209], ["N", 0.3333, 0.5, 0.1209], ["N", 0.5, 0.8333, 0.1209], ["N", 0.5, 0.3333, 0.1209], ["N", 0.6667, 0.6667, 0.1209], ["N", 0.8333, 1.0, 0.1209], ["N", 0.6667, 0.1667, 0.1209], ["N", 0.8333, 0.5, 0.1209], ["N", 0.0, 0.8333, 0.1209], ["N", 1.0, 0.3333, 0.1209], ["Ga", 0.1667, 0.6667, 0.1615], ["Ga", 0.3333, 1.0, 0.1615], ["Ga", 0.1667, 0.1667, 0.1615], ["Ga", 0.3333, 0.5, 0.1615], ["Ga", 0.5, 0.8333, 0.1615], ["Ga", 0.5, 0.3333, 0.1615], ["Ga", 0.6667, 0.6667, 0.1615], ["Ga", 0.8333, 1.0, 0.1615], ["Ga", 0.6667, 0.1667, 0.1615], ["Ga", 0.8333, 0.5, 0.1615], ["Ga", 0.0, 0.8333, 0.1615], ["Ga", 1.0, 0.3333, 0.1615], ["N", 0.0, 0.5, 0.1748], ["N", 0.1667, 0.8333, 0.1748], ["N", 0.0, 0.0, 0.1748], ["N", 0.1667, 0.3333, 0.1748], ["N", 0.3333, 0.6667, 0.1748], ["N", 0.3333, 0.1667, 0.1748], ["N", 0.5, 0.5, 0.1748], ["N", 0.6667, 0.8333, 0.1748], ["N", 0.5, 0.0, 0.1748], ["N", 0.6667, 0.3333, 0.1748], ["N", 0.8333, 0.6667, 0.1748], ["N", 0.8333, 0.1667, 0.1748], ["Ga", 0.0, 0.5, 0.2154], ["Ga", 0.1667, 0.8333, 0.2154], ["Ga", 0.0, 0.0, 0.2154], ["Ga", 0.1667, 0.3333, 0.2154], ["Ga", 0.3333, 0.6667, 0.2154], ["Ga", 0.3333, 0.1667, 0.2154], ["Ga", 0.5, 0.5, 0.2154], ["Ga", 0.6667, 0.8333, 0.2154], ["Ga", 0.5, 0.0, 0.2154], ["Ga", 0.6667, 0.3333, 0.2154], ["Ga", 0.8333, 0.6667, 0.2154], ["Ga", 0.8333, 0.1667, 0.2154], ["N", 0.1667, 0.6667, 0.2286], ["N", 0.3333, 1.0, 0.2286], ["N", 0.1667, 0.1667, 0.2286], ["N", 0.3333, 0.5, 0.2286], ["N", 0.5, 0.8333, 0.2286], ["N", 0.5, 0.3333, 0.2286], ["N", 0.6667, 0.6667, 0.2286], ["N", 0.8333, 1.0, 0.2286], ["N", 0.6667, 0.1667, 0.2286], ["N", 0.8333, 0.5, 0.2286], ["N", 0.0, 0.8333, 0.2286], ["N", 1.0, 0.3333, 0.2286], ["H", 0.3333, 1.0, 0.2498], ["H", 0.1667, 0.1667, 0.2498], ["H", 0.3333, 0.5, 0.2498], ["H", 0.5, 0.8333, 0.2498], ["H", 0.6667, 0.6667, 0.2498], ["H", 0.6667, 0.1667, 0.2498], ["H", 0.8333, 0.5, 0.2498], ["H", 0.0, 0.8333, 0.2498], ["H", 1.0, 0.3333, 0.2498], ["N", 0.8433, 0.3141, 0.7699], ["N", 0.6644, 0.3874, 0.7238], ["Al", 0.1635, 0.1674, 0.634], ["N", 0.5088, 0.0286, 0.9574], ["N", 0.458, 0.247, 0.8302], ["Al", 0.8415, 0.1436, 0.8965], ["Al", 0.8058, 0.3332, 0.7333], ["Al", 0.3909, 0.8413, 0.9463], ["Al", 0.5491, 0.4012, 0.8534], ["N", 0.0806, 0.6574, 0.7758], ["Al", 0.3664, 0.5204, 0.8833], ["Al", 0.7283, 0.5766, 0.8041], ["Al", 0.5839, 0.9439, 0.7866], ["Al", 0.5882, 0.6914, 0.7], ["Al", 0.0034, 0.8336, 0.634], ["N", 0.8382, 0.5087, 0.6705], ["N", 0.2011, 0.5114, 0.8689], ["Al", 0.8336, 0.4818, 0.8474], ["N", 0.6707, 0.1203, 0.8106], ["N", 0.3249, 0.9784, 0.6668], ["Al", 0.2811, 0.7021, 0.7819], ["N", 0.9819, 0.4818, 0.7209], ["Al", 0.6803, 0.2701, 0.7895], ["N", 0.9506, 0.9886, 0.9605], ["Al", 0.9901, 0.4961, 0.6827], ["O", 0.1376, 0.2868, 0.961], ["Al", 0.8605, 0.6827, 0.6895], ["Al", 0.2668, 0.8749, 0.8359], ["N", 0.748, 0.2255, 0.9114], ["O", 0.9912, 0.5275, 0.9602], ["Al", 0.0567, 0.8151, 0.7882], ["O", 0.3962, 0.8267, 0.7083], ["N", 0.1031, 0.985, 0.7677], ["N", 0.1374, 0.3088, 0.6207], ["Al", 0.4489, 0.3102, 0.7936], ["N", 0.5296, 0.5969, 0.7334], ["Al", 0.515, 0.6328, 0.7747], ["Al", 0.5454, 0.8853, 0.8809], ["Al", 0.0555, 0.7061, 0.948], ["Si", 0.3388, 0.9185, 0.8879], ["N", 0.7131, 0.9601, 0.8956], ["Al", 0.1173, 0.0736, 0.8031], ["N", 0.8702, 0.686, 0.73], ["Al", 0.8715, 0.1972, 0.7971], ["Al", 0.3024, 0.6543, 0.692], ["O", 0.2354, 0.4923, 0.711], ["Al", 0.6283, 0.7355, 0.8373], ["Al", 0.027, 0.6493, 0.7379], ["Al", 0.655, 0.1563, 0.6335], ["O", 0.6459, 0.7468, 0.9552], ["Al", 0.335, 0.0423, 0.9443], ["O", 0.5111, 0.5513, 0.6227], ["Al", 0.9896, 0.3238, 0.6314], ["N", 0.9092, 0.6606, 0.862], ["Al", 0.3252, 0.4506, 0.7384], ["N", 0.0044, 0.8412, 0.6732], ["N", 0.99, 0.9871, 0.6217], ["O", 0.2924, 0.7414, 0.8188], ["O", 0.042, 0.6797, 0.9112], ["N", 0.7997, 0.458, 0.8102], ["N", 0.0339, 0.3743, 0.8121], ["O", 0.1233, 0.1211, 0.8462], ["Al", 0.1686, 0.667, 0.6338], ["O", 0.6778, 0.8835, 0.7076], ["N", 0.875, 0.678, 0.9609], ["N", 0.5845, 0.5069, 0.7796], ["N", 0.2248, 0.7732, 0.8689], ["N", 0.9854, 0.0169, 0.7213], ["O", 0.9844, 0.1694, 0.9168], ["O", 0.4509, 0.0842, 0.7202], ["Al", 0.5666, 0.1625, 0.8418], ["Al", 0.5506, 0.8979, 0.6867], ["O", 0.8437, 0.1674, 0.9624], ["Al", 0.9429, 0.8015, 0.8375], ["Al", 0.6548, 0.4321, 0.6862], ["N", 0.1571, 0.6575, 0.6724], ["O", 0.4804, 0.0278, 0.6189], ["Al", 0.1444, 0.1483, 0.7443], ["N", 0.1301, 0.9054, 0.8218], ["Al", 0.83, 0.9944, 0.6327], ["N", 0.8397, 0.6518, 0.6224], ["O", 0.4911, 0.2776, 0.6783], ["O", 0.9266, 0.1901, 0.8625], ["N", 0.1597, 0.8314, 0.7238], ["Al", 0.8315, 0.8086, 0.9459], ["N", 0.3795, 0.6851, 0.9601], ["Al", 0.2937, 0.2497, 0.8394], ["N", 0.6317, 0.0878, 0.6715], ["Al", 0.8255, 0.1652, 0.6811], ["N", 0.1715, 0.8333, 0.6212], ["N", 0.8563, 0.785, 0.9093], ["N", 0.6704, 0.8189, 0.6251], ["O", 0.7009, 0.3291, 0.9636], ["N", 0.4145, 0.8726, 0.7682], ["Al", 0.8059, 0.8931, 0.7915], ["N", 0.779, 0.4963, 0.9115], ["N", 0.3214, 0.5546, 0.7754], ["N", 0.3324, 0.2699, 0.7284], ["O", 0.7485, 0.9771, 0.7639], ["Al", 0.8136, 0.4926, 0.9483], ["N", 0.3339, 0.1915, 0.9579], ["O", 0.3074, 0.0141, 0.9079], ["N", 0.1296, 0.3041, 0.7527], ["O", 0.6339, 0.5719, 0.8366], ["O", 0.3875, 0.3913, 0.8642], ["Al", 0.0189, 0.8798, 0.7351], ["N", 0.4882, 0.7105, 0.8633], ["Al", 0.354, 0.9102, 0.7359], ["N", 0.3005, 0.1322, 0.6201], ["O", 0.8697, 0.0385, 0.6684], ["N", 0.6752, 0.6168, 0.6777], ["Al", 0.011, 0.0183, 0.6834], ["Si", 0.885, 0.6595, 0.8971], ["N", 0.4006, 0.5036, 0.9199], ["Al", 0.6703, 0.5464, 0.7428], ["Al", 0.817, 0.0191, 0.7296], ["Al", 0.684, 0.6553, 0.6382], ["Al", 0.0899, 0.6017, 0.8824], ["Al", 0.0346, 0.3707, 0.8521], ["Al", 0.1832, 0.3771, 0.7888], ["Al", 0.1725, 0.8356, 0.6847], ["Si", 0.7733, 0.3621, 0.8928], ["Al", 0.9432, 0.0644, 0.8431], ["Al", 0.7954, 0.8654, 0.8866], ["N", 0.6976, 0.3394, 0.6235], ["N", 0.169, 0.1681, 0.6717], ["Al", 0.4769, 0.6909, 0.6354], ["Al", 0.325, 0.3436, 0.9456], ["O", 0.3248, 0.6761, 0.6195], ["N", 0.2244, 0.8512, 0.9585], ["N", 0.8159, 0.1522, 0.6212], ["N", 0.5164, 0.222, 0.7732], ["Si", 0.4772, 0.6179, 0.9475], ["Si", 0.9809, 0.1477, 0.9494], ["Al", 0.688, 0.1742, 0.9466], ["O", 0.4163, 0.8527, 0.9086], ["N", 0.8691, 0.7602, 0.7993], ["Si", 0.8377, 0.4949, 0.634], ["N", 0.9973, 0.5035, 0.6219], ["Si", 0.319, 0.9996, 0.6324], ["Al", 0.314, 0.6775, 0.8508], ["N", 0.6665, 0.3355, 0.8643], ["N", 0.2621, 0.2696, 0.8013], ["N", 0.8251, 0.8717, 0.8496], ["N", 0.9367, 0.0699, 0.8049], ["Al", 0.3217, 0.2437, 0.6909], ["Al", 0.4874, 0.2428, 0.738], ["Al", 0.481, 0.1078, 0.684], ["N", 0.6116, 0.7893, 0.8008], ["Al", 0.0486, 0.357, 0.7263], ["N", 0.4701, 0.7107, 0.6728], ["O", 0.4584, 0.4841, 0.9673], ["N", 0.856, 0.1989, 0.718], ["Al", 0.9582, 0.4742, 0.7917], ["N", 0.4568, 0.9909, 0.8602], ["N", 0.9322, 0.4337, 0.8724], ["O", 0.9557, 0.332, 0.6675]]}, "definitions": "The barrier for holes is the channel's valence edge less the insulator's, and that for electrons is the insulator's conduction edge less the channel's. By our own rule, the glass's valence edge passes over one filled level for every 20 anions, which in oxides usually puts it 0.2 to 0.7 eV under the highest, and with nitrogen can put it further. Its conduction edge passes over up to as many empty levels that are spread over fewer than ten atoms.", "run_times": ["r²SCAN and HSE06 on the channel's crystal (4 atoms): 11 s on 16 vCPUs (Intel Xeon).", "melt, quench and vibrations of the glass with PET-MAD, 6 runs (131 atoms): 1,209 to 3,843 s each on 4 vCPUs (AMD EPYC, Intel Xeon).", "r²SCAN relaxation of the glass in the DFT code, 6 runs (131 atoms): 107 to 351 s each on 16 vCPUs (AMD EPYC, Intel Xeon).", "levels of the glass in the DFT code, once with HSE06 and twice with dielectric-dependent PBE0, 6 runs (131 atoms): 126 to 212 s each on 16 vCPUs (AMD EPYC, Intel Xeon).", "melt and quench of the insulator on the channel with PET-MAD, 10 runs (325 atoms): 1,555 to 1,961 s each on 16 vCPUs (AMD EPYC).", "r²SCAN relaxation of the stack in the DFT code, 10 runs (415 atoms): 449 to 1,311 s each on 16 vCPUs (Intel Xeon)."]}